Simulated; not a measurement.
{"formula": "Ba5Y8Co4O21", "space_group": "I4/m", "property": "magnetic ground state among collinear orders", "method": {"name": "r²SCAN+U (U = 2.3 eV on Co)", "program": "dft", "known_error": "On oxides and halides with a U in our tests, it told rightly whether a magnet has a net moment or is an antiferromagnet in 158 of 184, missed measured ordered moments by 0.3 μB on average, and gave an order to 10 of 11 that really have none. Its competing phases and elements may have used any of our builds. Put on one zero, their energies agreed within 0.13 meV per atom in nine of ten, but about one magnetic run in fifty ended in another state."}, "notes": ["The moments are spins alone, and a site's is that within a sphere whose radius is about 0.4 of its atom's shortest bond.", "A label such as O2 counts that element's sites, in the structure's order.", "In our tests on oxides, the gap in r²SCAN with a U missed measured ones by 0.5 eV on average, and was about as often too wide as too narrow."], "caution": "Some of these results are doubtful; see the notes after them.", "values": {"magnetic_order": "ferromagnetic", "kind_of_order_is_decided_in_this_method": false, "net_moment_μB_per_formula_unit": 12.0, "magnetisation_T": 0.26, "site_moments_μB": {"Co": 2.5, "O2": 0.06, "O3": 0.05, "O4": 0.05}, "list_of_orders": [{"order": "spins opposed in none of the Co–Co pairs at 4.90 Å, 2/3 at 5.72 Å and half at 6.42 Å", "energy_meV_per_magnetic_atom": -0.2}, {"order": "parallel spins", "energy_meV_per_magnetic_atom": 0}, {"order": "spins opposed in none of the Co–Co pairs at 4.90 Å, 2/3 at 5.72 Å and all at 6.42 Å", "energy_meV_per_magnetic_atom": 0.0}, {"order": "spins opposed in half of the Co–Co pairs at 4.90 Å, 1/3 at 5.72 Å and none at 6.42 Å", "energy_meV_per_magnetic_atom": 0.2}, {"order": "spins opposed in all of the Co–Co pairs at 4.90 Å, 2/3 at 5.72 Å and half at 6.42 Å", "energy_meV_per_magnetic_atom": 0.3}]}, "structure": {"cell": {"a": 13.747, "c": 5.714}, "sites": [["Ba", "2a", 0, 0, 0], ["Ba", "8h", 0.1386, 0.4633, 0], ["Y", "8h", 0.1668, 0.7514, 0], ["Y", "8h", 0.357, 0.5885, 0], ["Co", "8h", 0.0411, 0.2485, 0], ["O", "2b", 0, 0, 0.5], ["O", "8h", 0.0381, 0.6292, 0], ["O", "16i", 0.0478, 0.8213, 0.2494], ["O", "16i", 0.1472, 0.2584, 0.246]], "relaxed_in": "r²SCAN+U (U = 2.3 eV on Co)", "starting_structure": "a guess, made by putting other elements into another crystal's structure, and relaxing or resizing it with learned potentials"}, "ground_state": {"method": "r²SCAN+U", "program": "dft", "energy_above_hull_meV_per_atom": 0}, "notes_on_the_results": {"notes": ["By their coarse meshes of k-points, the list's energies can be several meV off.", "The lowest orders that were compared lie within 1 meV per magnetic atom of each other, so in this method the crystal would order only below about 10 K, if at all, unless other pairs of spins couple more strongly.", "The magnetic order is undecided, since the lowest states are too close to rank with confidence. One of them has opposed spins and no net moment, and the values are for another.", "No state is clearly lower than this one, of those found from 11 collinear starts. The list's distances and energies, per Co, are from rougher runs with fewer k-points, on the structure relaxed from parallel spins. With the full k-points, and relaxed only where that promised a gain, the best other state lies 0.1 meV per Co lower. That is so slight that parallel spins are shown by convention. The gap depends on the order: in r²SCAN+U and on the same k-points, another state, with opposed spins and no net moment, has a gap that is 0.22 eV wider. In the rougher runs, an opposed order at +0.3 meV per Co has a gap in r²SCAN+U that is 0.36 eV wider than parallel spins'. The list leaves out further states, from +0.3 up.", "The electrons with a U may settle in several states, and this is the lowest that a search found in this cell."]}}